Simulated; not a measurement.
{"formula": "Rb2AgNbS4", "space_group": "Fddd", "property": "point defect", "of": {"defect": "Rb on Ag's site"}, "method": {"name": "HSE06 supercell at one k-point, with the atoms held where r²SCAN+rVV10 left them after a search in PBEsol, and corrected for its size", "program": "VASP 6.6.1, with our DFT code for the band gap and the permittivities, and pydefect 0.10.1 for the correction", "known_error": "This sort of defect wasn't checked systematically, but donors' levels deeper than 0.1 eV were 0.3 eV from measured ones on average, and anion vacancies' 0.5 eV; it binds localised holes less deeply than our study in r²SCAN, by up to 2 eV in the widest gaps."}, "notes": ["Charges from +2 to −2 were calculated, in a supercell of 48 atoms whose images lie 11.1 Å apart. There, at one mean-value k-point, away from Γ, VASP relaxed 17 defect structures with PBEsol, and then, with r²SCAN+rVV10, the best at each charge that the defect held. A relaxation stops, often at its first step in the second functional, once it is predicted to gain under 4 meV more in the first or 8 meV in the second, and that gain is counted. One that runs out of steps may have up to 50 meV left. The size correction (after Kumagai and Oba) uses a static permittivity of 5.6 to 7.9 by axis.", "An electron that might trap itself beside it wasn't sought.", "The remaining notes are on the crystal's structure and ground state.", "r²SCAN+rVV10 puts Cu's and Ag's filled d levels too high, so such a compound's gap is typically 0.6 to 1.1 eV too narrow, and can close."], "caution": "Some of these results are doubtful; see the notes after them.", "structure": {"origin_choice": 2, "cell": {"a": 5.906, "b": 13.459, "c": 23.266}, "sites": [["Rb", "16g", 0.125, 0.125, 0.4443], ["Ag", "8a", 0.125, 0.125, 0.125], ["Nb", "8b", 0.125, 0.125, 0.625], ["S", "32h", 0.0917, 0.2737, 0.9322]], "relaxed_in": "r²SCAN+rVV10", "starting_structure": "a measured one from the Crystallography Open Database"}, "values": {"stable_charges": null, "transition_levels": null}, "ground_state": {"method": "r²SCAN+rVV10", "program": "our DFT code", "energy_above_hull_meV_per_atom": 0, "magnetic_order": "none"}, "notes_on_the_results": {"notes": ["VASP then ran HSE06 on four of the defect's structures and on the perfect cell, with the atoms held. Those are the states that were stable in r²SCAN or might become so, and the hybrid hasn't tested any other charge. The valence-band top is the perfect cell's highest level, moved by r²SCAN's step from its k-point to the true top, and the gap of 3.1 eV is HSE06's by our DFT code.", "Its levels in HSE06 aren't settled, since the study in r²SCAN, with self-interaction taken out, traps a hole on it, and the hybrid binds it less than that study does, and by under 0.6 eV if at all, on a structure from that study.", "Counting from the valence-band top, the study from r²SCAN+rVV10's energies, in the same gap, has (+1/0) at 0.39 eV. That study's energy at a charge of +1 isn't plain r²SCAN's, whose self-interaction tends to spread a carrier. The trapped hole's energy is taken from its orbital, as calculated in the same structure without that carrier.", "These further numbers aren't settled. By HSE06's own states, at +2, +1 and 0, (+1/0) lies 0.04 eV inside the valence band, and (+2/0) lies 0.32 eV above the valence-band top. At a charge of +1 another structure lies 0.13 eV lower, but there a carrier has a wide orbital, which in so small a cell gains too much by exchange with itself."]}, "run_times": {"this_property": ["Our DFT code, r²SCAN single point, 2 runs (16 atoms): 11 s (20 k-points) and 24 s (120 k-points) on 4 vCPUs (AMD EPYC).", "Our DFT code, r²SCAN single point with band energies (16 atoms, 20 k-points, bands at 64 k-points): 11 s on 16 vCPUs (AMD EPYC).", "Our DFT code, r²SCAN single point with band energies (16 atoms, 20 k-points, bands at 20 k-points): 22 s on 4 vCPUs (AMD EPYC).", "Our DFT code, HSE06 single point with band energies (16 atoms, 24 k-points, bands at 2 k-points): 3.4 min on 16 vCPUs (AMD EPYC).", "Our DFT code, r²SCAN single point with band energies (16 atoms, 75 k-points, bands at 4 k-points): 19 s on 4 vCPUs (AMD EPYC).", "Our DFT code, r²SCAN DFPT Γ-point phonons, permittivity and Born charges with their ground state (16 atoms, 40 k-points, further k-points of its own for the field's response): 55 s on 16 vCPUs (AMD EPYC).", "pydefect, finite-size charge corrections, 30 runs: 2 to 4 s each on 4 vCPUs, summing to 78 s.", "Its runs, timed or not, include those on the perfect crystal, and the semilocal search for the defect's structures."]}}